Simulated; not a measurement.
{"formula": "Rb2ReBr4F2", "space_group": "C2/m", "property": "band gap", "method": {"name": "HSE06, without phonons or spin–orbit coupling", "program": "dft", "known_error": "In our one test on a magnet of a 4d or 5d metal HSE06's gap was about 2 eV wider than the measured one, and in 44 magnetic insulators of 3d metals it missed by 0.7 eV on average."}, "notes": ["Whether the gap is direct is judged in the zone of the magnetic cell, which is twice as large as the crystal's primitive cell and folds its bands.", "Excitations within a partly filled d shell can absorb light far below this gap.", "Spin–orbit coupling, which is left out, may change this gap.", "The remaining notes are on the crystal's structure and ground state.", "The magnetic orders were compared without spin–orbit coupling, which is strong on Re, and can change which is lowest.", "r²SCAN+rVV10 can choose the wrong magnetic order, or give one to a crystal that really has none."], "values": {"band_gap_eV": 2.76, "gap_type": "indirect", "least_direct_gap_eV": 2.8, "band_gap_with_spin_orbit_eV": null}, "structure": {"cell": {"a": 11.938, "b": 7.275, "c": 7.269, "beta": 127.33}, "sites": [["Rb", "4i", 0.2504, 0, 0.6937], ["Re", "2a", 0, 0, 0], ["Br", "8j", 0.0357, 0.2442, 0.7939], ["F", "4i", 0.2009, 0, 0.2603]], "relaxed_in": "r²SCAN+rVV10", "starting_structure": "a calculated one from the Alexandria database"}, "ground_state": {"method": "r²SCAN+rVV10", "program": "dft", "energy_above_hull_meV_per_atom": 42, "band_gap_eV": 1.61, "band_gap_with_spin_orbit_eV": 1.5, "magnetic_order": "antiferromagnetic"}, "notes_on_the_results": {"notes": ["HSE06 with spin–orbit coupling isn't set up here for magnets. The change that the coupling makes in r²SCAN+rVV10 would leave a gap of 2.65 eV, but what it does to this partly filled shell there needn't hold in HSE06."]}, "run_times": {"this_property": ["HSE06 single point with band energies (18 atoms, 18 k-points, bands at 7 k-points, spin-polarised): 28 s on 32 vCPUs (AMD EPYC)."]}}